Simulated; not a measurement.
{"material": "amorphous As₂₆Se₇₄", "family": "selector and phase-change alloys", "design": {"base": "Se", "second": "As", "second_percent": 26, "third": null, "third_percent": 0, "fourth": null, "fourth_percent": 0}, "nominal_atomic_percent": {"As": 26.0, "Se": 74.0}, "method": "One cell of this glass, which learned potentials quenched from the melt and DFT then relaxed. One cell's values scatter about the glass's. The melts were cooled under a load, which was chosen to bring six trial glasses near their measured densities. So fast a quench leaves more disorder than a real glass has, and the composition may really crystallise or unmix. The cells were relaxed in r²SCAN+rVV10 at one k-point, without spin, first by VASP and then more tightly by our DFT code, which moved this cell's atoms by up to 1.78 Å. The density, the neighbours, the spectrum and HSE06's levels are our DFT code's, of the cells as it left them. The moduli, the formation energy and any dielectric constant are VASP's, of the cells as VASP had left them. A cell counts as relaxed if no force is over 0.15 eV/Å. A learned potential proposes how the ions follow a strain or a field, and directions in which it slides are pinned. That can leave one cell's modulus a fifth too high. The moduli are Voigt's averages, an upper bound. Neighbours are counted within 0.4 Å of the sum of their covalent radii but not across four-membered rings, and their means are over the atoms. The mean bond length averages each kind of bond's median. The formation energy is from the elements' crystals and molecules, whose runs had their own cutoff and k-meshes, with no correction. The electrons' responses are plain r²SCAN's. The spectrum is our DFT code's, of independent electrons on a 2×2×2 mesh, with the empty bands raised by HSE06's shift. Tauc's line is fitted where α is 100,000 to 400,000 per cm. The index is at 1550 nm, from that spectrum alone. The index leaves out the defects' absorption, below the Tauc gap or under 0.25 eV in r²SCAN. From that cut up to the foot of the range of Tauc's fit, or to 0.2 eV above the cut if that is higher, ε₂ is capped by a curve of Tauc's form, (1 − cut/E)², which is scaled to meet the spectrum there, so that ε₂ falls to zero with no step. That shape is a choice. The cut, and the share of ε₂ that the cap keeps, are the whole glass's. A nearly gapless cell's index can be a fifth from the others'. In plain r²SCAN this cell's gap is 1.28 eV at Γ, but 1.22 eV on the spectrum's mesh, so a gap at Γ overstates its band gap.", "check_against_measurements": {"summary": "Against measurements on chalcogenide films and glasses, this method's mean error, and its root-mean-square error in a change, were: density 3% low and 4% (32 cases, and 1 with no value); Young's modulus 14% low and 20% (32 cases); index 7% high and 11% (18 cases); dielectric constant κ 4% high and 24% (8 cases, and 2 with no value); Tauc gap 22% low and 29% (27 cases). Over amorphous materials of all sorts, they were 1% high and 2% for 50 bond lengths, and 1% high and 13% for 53 coordination numbers. Between like materials the Tauc gap did no better than predicting no change. There were too few cases to judge dielectric constant κ. No formation energy or thermal conductivity was compared. The check didn't have the cap on the spectrum, or our DFT code's relaxation, spectra and levels, so the errors with those are untested.", "properties": {"density": {"bar": "met", "least_change_taken_as_resolved": "10%"}, "Young's modulus": {"bar": "missed, with an error in a change of 20%, against a bar of 13% and 44% for predicting no change", "least_change_taken_as_resolved": "22%"}, "refractive index": {"bar": "missed, with an error in a change of 11%, against a bar of 3.5% and 22% for predicting no change", "least_change_taken_as_resolved": "13%"}, "mean bond length": {"bar": "missed, with an error in a change of 2.7% among films, against a bar of 2% and 22% for predicting no change", "least_change_taken_as_resolved": "4%"}, "mean coordination number": {"bar": "missed, with an error in a change of 13% (15% among films), against a bar of 10% and 69% for predicting no change", "least_change_taken_as_resolved": "17%"}}, "failed": {"Tauc gap, between like materials": "an error in a change of 29%, against a bar of 9% and 24% for predicting no change"}}, "atoms_in_the_cell": {"As": 26, "Se": 74}, "density_g_per_cm3": 4.218, "youngs_modulus_gpa": null, "mean_coordination": 2.26, "mean_bond_length_angstrom": 2.404, "formation_energy_ev_per_atom": 0.011, "refractive_index": 2.677, "tauc_gap_ev": 1.61, "bulk_modulus_gpa": null, "shear_modulus_gpa": null, "hse06_gap_between_levels_at_gamma_ev": 1.782, "failures": ["It gave no response to a field. As VASP had left it, its gap in r²SCAN is under 0.25 eV, which is too narrow for a finite field."], "structure_from_the_learned_potential": {"cubic_cell_side_angstrom": 14.363, "positions_angstrom": {"As": [[6.831, 12.896, 9.602], [8.661, 11.346, 0.936], [3.969, 4.69, 0.543], [8.132, 3.227, 14.064], [12.213, 3.308, 4.662], [14.313, 14.026, 9.935], [0.3, 7.422, 12.792], [4.852, 13.475, 1.708], [10.38, 1.053, 1.365], [2.864, 3.082, 10.39], [8.114, 9.693, 10.777], [1.412, 9.463, 5.258], [8.257, 2.279, 6.638], [8.241, 4.384, 10.552], [12.299, 12.628, 2.531], [6.354, 6.626, 4.447], [10.279, 1.596, 11.862], [9.765, 6.045, 3.661], [4.794, 3.46, 6.721], [0.311, 11.46, 12.942], [13.265, 7.717, 9.26], [3.68, 8.213, 7.331], [1.981, 14.329, 12.279], [3.547, 8.203, 14.048], [7.436, 7.129, 7.838], [4.896, 1.747, 12.878]], "Se": [[3.946, 12.372, 8.006], [2.807, 2.114, 7.16], [7.845, 1.863, 12.085], [11.725, 3.672, 6.987], [8.975, 8.481, 6.552], [0.82, 2.469, 11.79], [7.654, 5.798, 2.576], [5.586, 0.418, 4.805], [4.718, 10.195, 9.972], [4.759, 4.998, 8.644], [3.896, 4.955, 2.968], [11.541, 9.307, 8.673], [1.684, 9.507, 7.666], [3.9, 0.975, 10.364], [10.293, 10.713, 13.584], [10.337, 12.773, 3.9], [2.661, 13.047, 4.8], [12.163, 13.404, 10.653], [9.023, 0.015, 6.988], [7.462, 11.184, 8.055], [3.05, 10.791, 11.506], [1.992, 7.976, 1.558], [11.29, 13.342, 0.444], [13.85, 6.655, 5.998], [12.086, 0.938, 5.029], [12.467, 12.553, 6.87], [12.473, 8.115, 2.89], [11.703, 6.015, 6.706], [2.837, 6.339, 8.598], [6.035, 8.52, 11.153], [0.094, 13.662, 13.77], [5.406, 11.21, 6.722], [3.221, 2.738, 3.33], [13.512, 10.194, 0.276], [5.753, 2.974, 0.706], [0.182, 13.329, 7.615], [9.156, 6.397, 9.3], [1.033, 3.056, 4.074], [10.093, 3.632, 3.545], [10.914, 6.866, 1.684], [0.414, 8.862, 10.824], [1.11, 10.145, 1.618], [2.837, 1.32, 14.079], [9.364, 8.762, 12.686], [4.696, 11.275, 0.71], [11.891, 6.758, 10.97], [2.938, 7.617, 5.059], [7.411, 1.878, 4.414], [6.084, 12.799, 3.642], [11.035, 2.653, 13.91], [2.529, 6.613, 12.546], [1.426, 3.791, 6.284], [13.949, 6.451, 3.646], [5.287, 6.678, 0.327], [2.537, 13.768, 2.583], [3.861, 12.632, 12.718], [7.275, 8.85, 4.967], [7.689, 11.907, 11.645], [6.278, 2.11, 8.038], [3.281, 10.802, 4.492], [10.524, 3.474, 10.408], [7.525, 5.377, 6.115], [14.019, 2.062, 9.75], [12.518, 10.227, 6.711], [8.114, 0.762, 1.028], [13.682, 5.463, 11.767], [9.738, 10.682, 2.994], [13.498, 0.259, 3.254], [5.833, 9.857, 2.328], [8.956, 14.124, 9.302], [13.086, 11.247, 11.083], [4.486, 3.931, 12.0], [8.141, 5.419, 12.673], [7.565, 9.196, 0.883]]}}, "structure_relaxed_by_dft": {"cubic_cell_side_angstrom": 14.53, "positions_angstrom": {"As": [[7.012, 13.24, 9.917], [9.167, 11.712, 0.452], [3.914, 4.286, 1.074], [7.761, 3.281, 0.327], [11.948, 3.541, 4.193], [0.155, 14.181, 9.73], [14.43, 6.861, 12.742], [5.207, 13.391, 1.66], [10.951, 1.95, 1.159], [2.696, 3.036, 10.75], [8.57, 9.81, 10.677], [1.773, 9.417, 5.438], [8.26, 2.364, 6.833], [8.302, 5.002, 10.468], [12.661, 13.373, 2.055], [6.075, 7.26, 4.329], [9.898, 2.097, 12.179], [9.673, 6.398, 3.937], [4.721, 3.581, 7.106], [0.529, 10.838, 13.086], [13.547, 7.725, 9.155], [4.042, 8.465, 8.337], [1.896, 13.9, 12.428], [3.253, 7.504, 14.074], [7.402, 7.38, 7.803], [4.818, 1.257, 12.765]], "Se": [[2.873, 12.083, 8.727], [2.829, 2.135, 7.577], [7.6, 2.783, 12.452], [12.054, 3.867, 6.574], [8.693, 8.951, 6.523], [0.665, 2.34, 11.993], [7.714, 6.737, 2.609], [5.627, 0.335, 4.849], [4.981, 9.785, 10.197], [4.879, 5.06, 9.096], [4.017, 4.787, 3.431], [11.876, 9.41, 8.652], [2.05, 9.933, 8.044], [3.814, 0.905, 10.519], [10.875, 11.509, 13.225], [10.619, 13.169, 3.298], [2.792, 12.779, 4.516], [12.83, 13.284, 10.901], [9.002, 0.055, 7.092], [6.654, 11.849, 7.997], [3.334, 10.257, 11.879], [2.11, 7.669, 1.676], [12.023, 0.099, 0.066], [14.251, 6.765, 6.166], [11.862, 1.201, 4.768], [12.206, 12.766, 7.093], [12.707, 8.224, 3.161], [11.989, 6.209, 6.602], [3.082, 6.558, 9.485], [7.119, 7.963, 11.496], [0.352, 12.975, 14.064], [4.603, 12.808, 7.35], [2.975, 2.716, 3.894], [13.732, 9.773, 0.298], [5.575, 2.471, 1.03], [14.172, 13.969, 7.332], [9.344, 6.288, 8.661], [0.888, 3.279, 4.734], [9.62, 3.972, 3.674], [11.12, 6.913, 2.057], [0.619, 8.376, 10.959], [1.21, 9.828, 1.547], [2.88, 0.713, 14.149], [10.366, 9.413, 12.332], [4.919, 11.075, 0.946], [11.961, 6.616, 10.55], [2.884, 7.442, 5.72], [7.377, 1.917, 4.617], [6.343, 12.914, 3.742], [10.946, 3.517, 13.863], [1.963, 5.679, 13.101], [1.446, 3.92, 6.963], [14.346, 6.684, 3.787], [5.151, 6.198, 0.278], [2.832, 13.563, 2.324], [3.829, 12.376, 12.755], [6.697, 9.415, 5.379], [7.504, 11.701, 11.718], [6.311, 2.178, 8.269], [3.581, 10.546, 4.427], [10.207, 3.496, 10.253], [7.047, 5.81, 5.958], [14.048, 1.987, 9.953], [12.644, 10.493, 6.688], [8.651, 1.176, 1.052], [13.552, 5.085, 11.359], [10.291, 10.998, 2.454], [13.71, 0.486, 3.498], [6.702, 9.946, 1.932], [9.266, 14.029, 9.35], [13.752, 11.112, 11.005], [4.284, 3.588, 12.502], [8.768, 6.459, 12.368], [8.17, 9.576, 0.091]]}}, "structure_as_vasp_had_left_it": {"cubic_cell_side_angstrom": 14.45, "positions_angstrom": {"As": [[7.017, 13.046, 9.707], [8.747, 11.555, 0.754], [4.018, 4.558, 0.728], [8.013, 3.207, 14.448], [12.189, 3.433, 4.505], [0.264, 14.111, 9.87], [14.287, 6.975, 12.795], [5.033, 13.52, 1.74], [10.86, 1.548, 1.242], [2.721, 3.164, 10.552], [8.251, 9.773, 10.854], [1.392, 9.632, 5.498], [8.297, 2.38, 6.864], [8.185, 4.737, 10.647], [12.386, 12.949, 2.261], [6.304, 6.978, 4.188], [10.23, 1.862, 11.936], [9.74, 6.25, 3.592], [4.768, 3.475, 6.851], [0.495, 11.04, 13.091], [13.251, 7.8, 9.294], [3.64, 8.216, 7.52], [1.937, 14.11, 12.523], [3.158, 7.792, 14.003], [7.315, 7.209, 7.701], [4.8, 1.543, 12.737]], "Se": [[4.027, 12.307, 8.094], [2.828, 2.078, 7.28], [7.832, 2.035, 12.309], [11.895, 3.758, 6.873], [8.932, 8.616, 6.552], [0.703, 2.572, 11.88], [7.667, 6.088, 2.389], [5.73, 0.36, 4.909], [4.794, 9.807, 10.093], [4.798, 5.027, 8.786], [4.016, 5.009, 3.124], [11.602, 9.508, 8.8], [1.776, 9.689, 7.934], [3.75, 0.996, 10.463], [10.481, 11.077, 13.537], [10.428, 12.998, 3.652], [2.833, 13.11, 4.837], [12.715, 13.454, 10.961], [9.066, 0.095, 7.164], [7.588, 11.296, 8.125], [3.23, 10.599, 11.694], [2.037, 7.746, 1.709], [11.519, 13.932, 0.201], [13.865, 6.804, 6.137], [12.055, 1.062, 4.927], [12.363, 12.769, 7.061], [12.501, 8.232, 3.005], [11.683, 6.088, 6.676], [2.863, 6.365, 8.836], [6.304, 8.349, 11.234], [0.435, 13.15, 14.167], [5.585, 11.373, 6.814], [3.326, 2.769, 3.452], [13.662, 9.897, 0.349], [5.686, 2.751, 0.777], [0.066, 13.547, 7.483], [9.144, 6.283, 8.903], [1.123, 3.021, 4.164], [9.969, 3.829, 3.606], [11.088, 6.917, 1.693], [0.45, 8.523, 11.003], [1.167, 9.921, 1.684], [2.883, 1.101, 14.19], [9.682, 9.013, 12.7], [4.694, 11.298, 0.79], [11.701, 6.772, 10.801], [2.727, 7.641, 5.289], [7.551, 1.865, 4.613], [6.281, 12.851, 3.703], [11.042, 3.14, 13.878], [1.996, 5.933, 12.936], [1.446, 3.747, 6.403], [14.066, 6.652, 3.781], [5.177, 6.548, 0.01], [2.727, 13.842, 2.636], [3.949, 12.633, 12.684], [7.36, 9.138, 4.885], [7.477, 11.878, 11.761], [6.269, 2.147, 8.184], [3.314, 10.794, 4.615], [10.333, 3.495, 10.213], [7.277, 5.587, 5.873], [14.114, 2.034, 9.822], [12.435, 10.449, 6.792], [8.475, 1.212, 1.298], [13.333, 5.198, 11.458], [9.862, 10.881, 2.783], [13.638, 0.271, 3.365], [6.047, 9.937, 2.202], [9.209, 14.094, 9.461], [13.419, 11.209, 11.154], [4.4, 3.844, 12.189], [8.506, 5.978, 12.56], [7.694, 9.39, 0.571]]}}, "notes_on_the_results": {"why_null": "Values of youngs_modulus_gpa, bulk_modulus_gpa and shear_modulus_gpa that aren't known to be sound are left out."}, "run_times": ["melt and quench on a learned NEP in LAMMPS, and an anneal on PET-MAD-S 1.6, 6 runs (100 atoms): 706 to 1,619 s each on 4 vCPUs (AMD EPYC, Intel Xeon).", "r²SCAN+rVV10 relaxation in our DFT code, 6 runs (100 atoms): 105 to 269 s each on 8 vCPUs (AMD EPYC).", "r²SCAN optical spectrum and HSE06 levels in our DFT code, 6 runs (100 atoms): 139 to 407 s each on 16 vCPUs (AMD EPYC, Intel Xeon)."]}